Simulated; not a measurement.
{"material": "amorphous SiO₂/largely crystalline HfO₂ with an oxide layer of 75% Sc and 25% Gd", "family": "dipole layers between amorphous silica and largely crystalline hafnia", "design": {"dopant": "Sc", "codopant": "Gd", "share": 25}, "added_cations_1e14_per_cm2": {"Gd": 1.81, "Sc": 5.44}, "method": "Learned potentials made this structure. NEP89 quenched the two films, and PET-MAD relaxed them, and then, with every mass set to 25 u, melted the middle of the stack at 5000 K, held it at 3200 K for 4.5 ps, cooled it to 1400 K in 9 ps and then to 100 K, and relaxed it. r²SCAN in VASP at 420 eV (PAW, Γ point, dipole correction) then relaxed it for up to 12 steps, towards 0.12 eV/Å. Atoms tagged 0 stayed where the potentials put them, and those tagged 2 moved as one body. A threshold shift is the vacuum step of a blank, which is the same stack with a layer of HfO₂, less this stack's. The learned potential is poor for open 4f shells, so it melted Y in place of Gd, and only the DFT relaxation tells the two apart. There Gd is trivalent, with its 4f electrons held in the core, so their levels are left out of the gap. Our DFT code has no PAW file of Eu, Gd or Yb with 4f in the core, so VASP calculated these cells. The undoped ones are our DFT code's.", "check_against_measurements": "This method missed its check: for six elements, differences between mean shifts were 0.32 V off, where 0.25 was allowed and predicting no change gives 0.44. That supports a large change's direction, and not its size. The other quantities are unchecked. Measured with Gd alone, in other stacks: about −0.35 V from a cap of unknown dose, though +0.11 V without the gate's silicon overlayer (Caraveo-Frescas et al., Applied Physics Letters, 2012). Measured with Sc alone, in other stacks: −0.05 V for a whole film of its oxide, with fixed charge taken out (Adachi et al., ECS Transactions 11(4), 157, 2007).", "limits": "There is no silicon channel, gate metal or fixed charge, and the layer was put at the interface by hand. The potentials have no explicit long-range electrostatics. PET-MAD's energies favour large dipoles more than r²SCAN's do, so it probably exaggerates differences between layers. The slab's free faces can set its gap. The melt's height is fixed by an assumed volume for each oxide, which the added thickness mostly repeats.", "note": "This is one small glass. Its step scatters from glass to glass by 0.6 to 1.2 V, depending on the layer, so only the mean of many is a prediction. A state's shares are of its weight inside VASP's PAW spheres, and another division would give other shares.", "zero_of_the_shifts": "The blank only adds HfO₂ to HfO₂, which should shift nothing, yet its vacuum step lies 0.26 ± 0.05 V from that of the stack with no layer, for an unknown cause. So the zero of these shifts is unsure by about that much, and those from the blank were mostly more negative than the measured ones.", "threshold_shift_of_all_cells_V": {"mean": -0.302, "standard_error": 0.073, "cells": 128, "mean_from_the_stack_with_no_layer": -0.037}, "r2SCAN": {"vacuum_step_hafnia_less_silica_eV": -3.014, "slab_gap_eV": 3.128, "highest_filled_state_shares": {"O": 0.98, "Si": 0.0, "Hf": 0.0, "Sc": 0.01, "Gd": 0.02}, "lowest_empty_state_shares": {"O": 0.14, "Si": 0.0, "Hf": 0.83, "Sc": 0.03, "Gd": 0.0}, "threshold_shift_V": 1.011, "largest_force_left_eV_per_angstrom": 0.225, "dopants": {"Gd": {"effective_coordination_number": 4.42, "oxygen_bond_angstrom": 2.219, "share_of_its_oxygens_on_Si": 0.9, "share_of_its_oxygens_on_Hf": 0.2}, "Sc": {"effective_coordination_number": 4.88, "oxygen_bond_angstrom": 2.066, "share_of_its_oxygens_on_Si": 0.48, "share_of_its_oxygens_on_Hf": 0.6}}, "Si_O_Si_bridges": 37, "oxygens_on_one_Si": 22, "O_O_bonds": 0}, "structure_from_the_learned_potentials": {"cell_angstrom": [10.5, 10.5, 30.0], "elements": "O O Si O Si Si Si O O O O Si O O O O O O O Si O Si O Si O Si Si O O Si O Si O O O O O Si O O Si O Si Si O O Si O O O O Si Si O O O Si O Si O O O O O O O O Si O Si Si O Hf O O Hf O Hf O O Hf O Hf O O O O O Hf Hf O O Hf O O O O Hf O O Hf O O O O O O O Hf Hf O O O O Hf O Hf O Hf Hf O O Hf Hf Hf O O Hf O O Hf O Hf O O O O Hf O Hf O O O O O O Sc O Sc Sc Gd Sc O Sc O O O O O O O Sc Gd O", "tags": "01110001101101101001010101101101101111000100010111111011000110001001110122111111122221211221121121211211112212212122222112221121222221112211212111111111111111111111", "positions_angstrom": [[1.367, 3.552, 9.421], [7.519, 6.626, 12.819], [6.799, 4.961, 9.939], [5.557, 0.486, 10.702], [2.68, 0.043, 7.626], [1.785, 3.06, 7.925], [7.221, 2.867, 6.31], [1.516, 8.164, 16.991], [0.249, 10.321, 12.153], [1.906, 1.447, 7.858], [3.938, 8.891, 11.089], [1.805, 6.45, 12.383], [5.672, 4.278, 9.013], [5.474, 8.07, 16.576], [3.434, 4.067, 11.225], [3.459, 10.0, 8.972], [5.026, 2.058, 15.235], [0.466, 3.497, 7.0], [2.461, 7.602, 8.952], [2.692, 2.564, 17.488], [6.526, 1.433, 5.909], [8.113, 8.108, 12.468], [8.234, 2.994, 7.662], [7.056, 10.391, 10.858], [9.153, 5.465, 6.932], [4.482, 5.254, 11.75], [5.471, 9.556, 16.03], [6.089, 9.77, 7.143], [6.979, 9.078, 11.868], [4.098, 0.885, 14.422], [8.081, 5.749, 9.25], [0.234, 8.947, 11.332], [8.103, 0.966, 11.386], [5.876, 3.805, 6.523], [8.71, 5.86, 17.205], [9.34, 8.078, 11.408], [5.658, 5.843, 10.8], [1.78, 3.996, 10.923], [10.291, 7.312, 8.245], [7.688, 7.738, 7.72], [4.943, 3.433, 7.834], [6.813, 3.934, 19.018], [8.811, 6.591, 8.053], [9.366, 3.856, 6.78], [3.839, 0.305, 6.478], [3.463, 6.37, 12.346], [5.399, 0.698, 6.875], [2.937, 0.88, 11.24], [6.51, 5.62, 15.074], [5.422, 4.736, 13.036], [1.264, 5.512, 11.154], [8.35, 9.46, 15.194], [7.006, 5.255, 13.549], [5.242, 8.067, 8.933], [7.524, 3.882, 10.83], [7.908, 2.373, 16.704], [3.756, 8.474, 9.504], [8.5, 3.417, 5.39], [6.584, 8.789, 8.31], [4.708, 0.29, 13.043], [0.851, 3.02, 11.874], [1.533, 9.385, 7.33], [3.312, 3.668, 7.623], [7.314, 9.8, 9.359], [5.613, 0.159, 17.222], [0.505, 9.265, 9.722], [5.182, 1.82, 8.065], [2.389, 6.802, 16.995], [9.365, 0.15, 15.626], [4.247, 10.493, 11.496], [1.046, 8.33, 8.508], [1.339, 7.95, 12.042], [8.407, 9.587, 23.075], [4.909, 0.522, 24.602], [3.126, 9.567, 18.98], [1.241, 10.418, 18.982], [4.815, 9.253, 20.928], [1.298, 5.272, 19.3], [8.606, 9.34, 20.998], [1.282, 9.324, 20.814], [10.12, 2.635, 20.461], [10.154, 5.455, 22.794], [1.402, 4.336, 23.079], [3.157, 0.199, 22.791], [3.155, 5.446, 22.784], [1.508, 6.749, 20.716], [10.157, 0.204, 22.783], [1.488, 1.472, 20.267], [6.016, 2.25, 17.097], [6.656, 6.922, 24.176], [1.404, 0.521, 24.604], [3.005, 6.507, 18.533], [4.999, 10.485, 19.234], [1.402, 2.963, 24.554], [2.683, 3.441, 16.135], [1.411, 3.996, 20.954], [4.901, 2.964, 24.557], [8.38, 5.324, 19.146], [3.154, 2.92, 22.597], [4.74, 6.713, 20.445], [6.687, 2.686, 20.545], [8.404, 5.775, 24.61], [10.223, 6.555, 19.052], [4.813, 4.004, 20.765], [2.596, 3.706, 18.736], [6.788, 9.876, 15.094], [10.155, 8.178, 22.597], [6.655, 8.176, 22.593], [3.181, 7.952, 20.432], [10.156, 6.925, 24.182], [4.906, 5.773, 24.599], [6.69, 9.28, 19.174], [10.157, 2.928, 22.596], [10.142, 3.984, 18.977], [3.157, 6.92, 24.172], [3.156, 8.172, 22.588], [10.157, 1.671, 24.177], [6.657, 0.203, 22.786], [6.657, 1.669, 24.181], [3.211, 2.66, 20.514], [10.428, 3.111, 15.358], [8.407, 0.521, 24.603], [1.406, 9.586, 23.075], [3.156, 1.669, 24.182], [10.128, 7.914, 20.562], [4.092, 10.026, 15.337], [8.405, 8.216, 24.549], [9.774, 1.809, 16.598], [4.905, 8.214, 24.546], [8.408, 2.963, 24.551], [4.905, 4.332, 23.078], [6.657, 5.451, 22.787], [8.406, 4.338, 23.081], [8.421, 1.485, 20.806], [4.818, 1.437, 20.693], [8.455, 4.009, 20.953], [1.408, 8.215, 24.548], [4.907, 9.586, 23.075], [9.854, 1.214, 18.708], [8.317, 10.486, 19.42], [1.408, 5.774, 24.605], [8.469, 8.305, 16.358], [6.651, 2.924, 22.6], [6.603, 6.437, 18.654], [1.5, 1.438, 17.438], [6.698, 1.338, 18.991], [5.058, 5.219, 18.991], [2.622, 1.45, 14.168], [6.509, 7.753, 20.492], [10.095, 7.412, 17.221], [4.488, 4.529, 15.189], [7.004, 6.803, 16.631], [1.304, 5.768, 13.766], [1.148, 4.584, 15.325], [8.035, 4.057, 13.51], [8.77, 8.73, 13.828], [3.287, 6.216, 15.825], [1.072, 5.707, 17.056], [8.334, 6.779, 20.595], [3.968, 1.807, 18.236], [5.169, 4.125, 17.168], [1.572, 1.21, 12.506], [8.872, 2.846, 11.942], [10.026, 9.16, 18.807]]}, "structure_after_r2SCAN": {"cell_angstrom": [10.5, 10.5, 30.0], "elements": "O O Si O Si Si Si O O O O Si O O O O O O O Si O Si O Si O Si Si O O Si O Si O O O O O Si O O Si O Si Si O O Si O O O O Si Si O O O Si O Si O O O O O O O O Si O Si Si O Hf O O Hf O Hf O O Hf O Hf O O O O O Hf Hf O O Hf O O O O Hf O O Hf O O O O O O O Hf Hf O O O O Hf O Hf O Hf Hf O O Hf Hf Hf O O Hf O O Hf O Hf O O O O Hf O Hf O O O O O O Sc O Sc Sc Gd Sc O Sc O O O O O O O Sc Gd O", "tags": "01110001101101101001010101101101101111000100010111111011000110001001110122111111122221211221121121211211112212212122222112221121222221112211212111111111111111111111", "positions_angstrom": [[1.367, 3.552, 9.421], [7.449, 6.612, 12.854], [6.771, 4.999, 9.943], [5.519, 0.461, 10.707], [2.68, 0.043, 7.626], [1.785, 3.06, 7.925], [7.221, 2.867, 6.31], [1.281, 8.003, 17.102], [0.21, 10.28, 12.173], [1.906, 1.447, 7.858], [3.912, 8.858, 11.1], [1.737, 6.4, 12.421], [5.672, 4.278, 9.013], [5.253, 8.005, 16.637], [3.395, 4.054, 11.216], [3.459, 10.0, 8.972], [4.966, 1.984, 15.308], [0.466, 3.497, 7.0], [2.461, 7.602, 8.952], [2.492, 2.434, 17.572], [6.526, 1.433, 5.909], [8.056, 8.09, 12.486], [8.234, 2.994, 7.662], [7.021, 10.375, 10.854], [9.153, 5.465, 6.932], [4.435, 5.242, 11.743], [5.275, 9.49, 16.078], [6.089, 9.77, 7.143], [6.938, 9.06, 11.864], [4.038, 0.864, 14.42], [8.081, 5.749, 9.25], [0.208, 8.916, 11.331], [8.042, 0.965, 11.408], [5.876, 3.805, 6.523], [8.447, 5.708, 17.3], [9.304, 8.061, 11.45], [5.589, 5.871, 10.791], [1.747, 3.983, 10.922], [10.291, 7.312, 8.245], [7.688, 7.738, 7.72], [4.943, 3.433, 7.834], [6.552, 3.726, 19.074], [8.811, 6.591, 8.053], [9.366, 3.856, 6.78], [3.839, 0.305, 6.478], [3.396, 6.3, 12.426], [5.399, 0.698, 6.875], [2.909, 0.848, 11.25], [6.33, 5.591, 15.071], [5.38, 4.684, 13.005], [1.215, 5.49, 11.166], [8.186, 9.352, 15.279], [6.918, 5.236, 13.562], [5.242, 8.067, 8.933], [7.478, 3.966, 10.906], [7.751, 2.228, 16.881], [3.756, 8.474, 9.504], [8.5, 3.417, 5.39], [6.584, 8.789, 8.31], [4.668, 0.252, 13.061], [0.833, 3.01, 11.888], [1.533, 9.385, 7.33], [3.312, 3.668, 7.623], [7.314, 9.8, 9.359], [5.359, 0.075, 17.298], [0.505, 9.265, 9.722], [5.182, 1.82, 8.065], [2.155, 6.636, 17.066], [9.201, 0.01, 15.818], [4.218, 10.457, 11.501], [1.046, 8.33, 8.508], [1.291, 7.905, 12.067], [8.158, 9.372, 23.123], [4.66, 0.307, 24.65], [2.897, 9.429, 19.051], [1.012, 10.231, 19.055], [4.574, 9.06, 20.985], [1.045, 5.099, 19.368], [8.359, 9.148, 21.058], [1.037, 9.144, 20.872], [9.894, 2.446, 20.512], [9.905, 5.24, 22.841], [1.153, 4.12, 23.127], [2.908, -0.016, 22.838], [2.906, 5.231, 22.832], [1.266, 6.584, 20.77], [9.908, -0.011, 22.83], [1.274, 1.296, 20.338], [5.846, 2.168, 17.204], [6.407, 6.707, 24.223], [1.155, 0.306, 24.651], [2.755, 6.338, 18.61], [4.779, 10.32, 19.285], [1.153, 2.748, 24.601], [2.509, 3.308, 16.229], [1.147, 3.817, 21.017], [4.652, 2.749, 24.605], [8.122, 5.14, 19.206], [2.905, 2.705, 22.645], [4.468, 6.528, 20.516], [6.453, 2.49, 20.608], [8.154, 5.559, 24.657], [9.968, 6.347, 19.138], [4.573, 3.808, 20.846], [2.364, 3.565, 18.824], [6.636, 9.816, 15.212], [9.906, 7.962, 22.644], [6.406, 7.96, 22.64], [2.939, 7.779, 20.488], [9.907, 6.71, 24.229], [4.656, 5.558, 24.646], [6.461, 9.118, 19.231], [9.908, 2.713, 22.643], [9.9, 3.786, 19.03], [2.907, 6.704, 24.22], [2.906, 7.957, 22.636], [9.908, 1.456, 24.225], [6.408, -0.012, 22.833], [6.407, 1.454, 24.228], [2.991, 2.469, 20.57], [10.272, 2.965, 15.465], [8.158, 0.306, 24.651], [1.156, 9.371, 23.122], [2.907, 1.454, 24.229], [9.879, 7.724, 20.616], [3.939, 9.997, 15.325], [8.156, 8.001, 24.596], [9.611, 1.691, 16.723], [4.656, 7.999, 24.594], [8.158, 2.748, 24.598], [4.656, 4.116, 23.126], [6.407, 5.235, 22.835], [8.157, 4.123, 23.128], [8.192, 1.299, 20.876], [4.585, 1.241, 20.764], [8.206, 3.813, 21.005], [1.159, 8.0, 24.595], [4.658, 9.37, 23.122], [9.652, 1.02, 18.819], [8.088, 10.312, 19.493], [1.159, 5.558, 24.652], [8.251, 8.139, 16.393], [6.402, 2.709, 22.648], [6.349, 6.252, 18.756], [1.31, 1.293, 17.553], [6.48, 1.155, 19.08], [4.776, 5.03, 19.043], [2.62, 1.546, 14.132], [6.262, 7.561, 20.536], [9.853, 7.25, 17.302], [4.324, 4.396, 15.141], [6.743, 6.672, 16.704], [1.205, 5.676, 13.787], [0.992, 4.451, 15.34], [7.976, 4.057, 13.609], [8.642, 8.722, 13.882], [3.064, 6.048, 15.906], [0.834, 5.542, 17.119], [8.1, 6.588, 20.657], [3.79, 1.735, 18.355], [5.015, 4.054, 17.169], [1.528, 1.188, 12.491], [8.824, 2.849, 11.99], [9.785, 8.968, 18.883]]}, "run_times": ["melt and quench of 2 cells with the learned potential PET-MAD, 64 runs (164 atoms): 2,049 to 6,253 s each on 4 vCPUs (AMD EPYC, Intel Xeon).", "r²SCAN relaxation in VASP, 128 runs (164 atoms): 1,185 to 4,456 s each on 16 vCPUs (AMD EPYC, Intel Xeon).", "HSE06 single point in VASP, 4 runs (164 atoms): 1,251 to 1,996 s each on 16 vCPUs (AMD EPYC, Intel Xeon)."]}